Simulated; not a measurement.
{"formula": "Ba6Sb2PS", "space_group": "P2_1/c", "property": "relaxed structure and formation energy", "method": {"name": "r²SCAN+rVV10", "program": "dft"}, "notes": ["A learned potential took the relaxation's first steps, and DFT finished it. No distortion of lower symmetry was looked for, except any that an order of spins or orbitals brings, so the crystal may be unstable against one.", "The values with spin–orbit coupling rest on a further run, with no atom moved and the spins started along c. All the others leave it out.", "The hull is built from a list of measured and predicted phases of these elements, in the same method. Most of those were relaxed by a learned potential and then loosely by DFT, which in a few left the potential's cell as it was.", "The states at the Fermi level are averaged over about 0.1 eV.", "A label such as Ba1 counts that element's sites, in the structure's order.", "The formation energy is relative to bcc Ba, rhombohedral Sb, black P (measured enthalpies usually start from red P or else from white P, which lies higher) and orthorhombic S₈.", "Our list of phases has no other structure of this formula, so none was compared."], "caution": "Some of these results are doubtful; see the notes after them.", "values": {"formation_energy_eV_per_atom": -1.427, "energy_above_hull_meV_per_atom": 68, "cohesive_energy_eV_per_atom": 3.98, "band_gap_eV": 0.0, "states_at_fermi_level_per_eV_per_atom": 0.36, "unenhanced_sommerfeld_coefficient_mJ_per_K2_per_mol_of_atoms": 0.84, "density_g_per_cm3": 4.56, "volume_Å3_per_atom": 41.17, "magnetic_order": "ferromagnetic", "kind_of_order_is_decided_in_this_method": false, "net_moment_μB_per_formula_unit": 0.99, "formation_energy_with_spin_orbit_eV_per_atom": -1.429, "band_gap_with_spin_orbit_eV": 0.0, "states_at_fermi_level_with_spin_orbit_per_eV_per_atom": 0.36, "dimensions_of_bonding": 3, "is_polar": false, "nearest_neighbours_Å": {"Ba–P": 3.09, "Ba–S": 3.11, "Ba–Sb": 3.49}, "neighbours": {"Ba1": "1 P at 3.09 Å, 1 S at 3.11 Å (P–Ba–S 139°) and 2 Sb at 3.49 and 3.53 Å [BaPSSb₂, with angles of 90 to 139°]", "Ba2": "1 S at 3.16 Å, 1 P at 3.18 Å and 3 Sb (1 at 3.55, 1 at 3.65 and 1 at 4.10 Å)", "Ba3": "1 P at 3.14 Å, 1 S at 3.23 Å and 3 Sb (1 at 3.53, 1 at 3.62 and 1 at 4.13 Å)", "Sb": "8 Ba (6 at 3.49 to 3.65 and 2 at 4.10 to 4.13 Å) [1 more Ba at 4.75 Å]", "P": "6 Ba (2 at 3.09, 2 at 3.14 and 2 at 3.18 Å) [PBa₆ octahedron, angles 86 to 94°]", "S": "6 Ba (2 at 3.11, 2 at 3.16 and 2 at 3.23 Å) [SBa₆ octahedron, angles 85 to 95°]"}, "lowest_mixture_of_other_formulas": [{"formula": "Ba5Sb2P", "space_group": "Pnma", "share_of_atoms": 0.8, "formation_energy_eV_per_atom": -1.256, "structure_is_by_analogy": true}, {"formula": "BaS", "space_group": "Fm-3m", "share_of_atoms": 0.2, "formation_energy_eV_per_atom": -2.448, "structure_is_from": "the Materials Project"}], "energy_above_that_mixture_meV_per_atom": 68}, "structure": {"cell": {"a": 7.86, "b": 9.018, "c": 13.994, "beta": 123.88}, "sites": [["Ba", "4e", 0.1229, 0.0462, 0.2499], ["Ba", "4e", 0.2377, 0.6927, 0.0614], ["Ba", "4e", 0.3866, 0.1873, 0.0636], ["Sb", "4e", 0.2939, 0.097, 0.7483], ["P", "2a", 0, 0, 0], ["S", "2d", 0.5, 0, 0.5]], "relaxed_in": "r²SCAN+rVV10", "before_relaxation": {"source": "a calculated one from the Alexandria database", "space_group": "P2_1/c", "cell": {"a": 7.997, "b": 9.049, "c": 14.207, "beta": 124.16}, "sites": [["Ba", "4e", 0.1209, 0.0465, 0.2493], ["Ba", "4e", 0.2422, 0.6939, 0.0626], ["Ba", "4e", 0.3843, 0.1881, 0.0653], ["Sb", "4e", 0.2909, 0.0954, 0.7479], ["P", "2a", 0, 0, 0], ["S", "2d", 0.5, 0, 0.5]]}}, "notes_on_the_results": {"notes": ["A rougher run with slight opposed spins ended close enough in energy to parallel spins that those may not be the lowest, so the kind of order isn't decided.", "DFT often gives a metal weak moments that the real one lacks, so this one's may not be real."], "on_the_method": {"known_error": "On compounds with a large volume per atom in our tests, it missed measured formation enthalpies by 0.06 eV per atom and volumes by 1.7% on average. Its competing phases and elements may have used any of our builds. Put on one zero, their energies agreed within 0.13 meV per atom in nine of ten, but about one magnetic run in fifty ended in another state."}}, "run_times": {"relaxation_and_ground_state": ["The learned potential PET-MAD, first guess at the structure, which DFT may not use (20 atoms): 11 s on 4 vCPUs (Intel Xeon).", "r²SCAN+rVV10 single point, 11 runs (20 atoms): from 10 s (12 k-points, spin-polarised) to 80 s (60 k-points, spin-polarised, light settings) on 16 vCPUs (AMD EPYC), summing to 6.3 min.", "r²SCAN+rVV10 relaxation, 5 runs (20 atoms): from 39 s (120 k-points, 2 steps) to 68 s (120 k-points, spin-polarised, 2 steps) on 16 vCPUs (AMD EPYC), summing to 4.2 min.", "r²SCAN+rVV10 single point with band energies, 2 runs (20 atoms, 120 k-points, spin-polarised): 43 s (bands at 20 k-points) and 96 s (bands at 113 k-points) on 16 vCPUs (AMD EPYC).", "r²SCAN+rVV10 single point with density of states (20 atoms, 30 k-points, 240-point k-mesh for the density of states, spin-polarised): 58 s on 16 vCPUs (AMD EPYC).", "r²SCAN+rVV10+SOC single point with density of states (20 atoms, 30 k-points, 240-point k-mesh for the density of states): 2.6 min on 16 vCPUs (AMD EPYC).", "Together these used 4.4 vCPU-hours."]}}